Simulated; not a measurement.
{"formula": "YPdCu", "space_group": "P-6m2", "property": "electric field gradients and quadrupole couplings", "method": {"name": "r²SCAN", "program": "our DFT code", "known_error": "In our tests on 74 crystals, 83 quadrupole couplings of various elements lay typically 10% from the measured ones, and within 25% four times in five, though small ones can be far off."}, "notes": ["The gradients are for atoms at rest. Vzz is the tensor's principal value of largest size. A coupling is the size of eQVzz/h, for the isotope's tabulated quadrupole moment Q (Stone, IAEA, INDC(NDS)-0833, 2021).", "The gradient at Pd is what is left of large parts that cancel. In our repeats of gradients over 0.3 × 10²¹ V/m² that passed our other checks, our DFT code's and VASP's sizes differed by over a quarter at 3 of 36 sites of Pd and 12 of 55 of Pt."], "caution": "Some of these results are doubtful; see the notes after them.", "structure": {"cell": {"a": 4.314, "c": 3.571}, "sites": [["Y", "1a", 0, 0, 0], ["Pd", "1d", "1/3", "2/3", 0.5], ["Cu", "1f", "2/3", "1/3", 0.5]], "relaxed_in": "r²SCAN", "starting_structure": "a calculated one from the Alexandria database"}, "values": {"sites": {"Y": {"Vzz_1e21_V_per_m2": -1.7, "asymmetry": 0.0}, "Pd": {"Vzz_1e21_V_per_m2": 5.53, "asymmetry": 0.0, "isotope": "105Pd", "quadrupole_coupling_size_MHz": 88.2, "highest_NQR_line_MHz": 26.5}, "Cu": {"Vzz_1e21_V_per_m2": 6.06, "asymmetry": 0.0, "Vzz_axis": "along c", "isotope": "63Cu", "quadrupole_coupling_size_MHz": 32.2, "highest_NQR_line_MHz": 16.1}}}, "ground_state": {"method": "r²SCAN", "program": "our DFT code", "energy_above_hull_meV_per_atom": 70, "magnetic_order": "none"}, "notes_on_the_results": {"notes": ["By Löwdin's projections, Cu's d orbitals hold 9.75 electrons, and dxy + dx²−y² − (dxz + dyz)/2 − dz² is −0.02, with z along the axis of Vzz. These counts move charge from anions to cations, so they compare only between sites with like neighbours, and to about 0.03 electron. A positive imbalance makes Vzz more positive, but uneven p orbitals, which aren't counted, often outweigh it.", "At Y and Pd, a coarser mesh of k-points may change the gradient by up to a quarter, or by 0.04 × 10²¹ V/m² where it is small."]}, "run_times": {"this_property": ["Our DFT code, r²SCAN single point with electric field gradients (3 atoms, 20,956 k-points): 35 s on 16 vCPUs (Intel Xeon).", "Our DFT code, r²SCAN single point with electric field gradients (3 atoms, 8,303 k-points): 39 s on 4 vCPUs (Intel Xeon).", "Our DFT code, r²SCAN single point (3 atoms, 4,864 k-points): 33 s on 4 vCPUs (Intel Xeon).", "Together these used 14 vCPU-minutes."]}}